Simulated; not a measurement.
{"material": "TaS₂ on Si(001)", "family": "metallic compounds on silicon and germanium", "design": {"semiconductor": "Si", "face": "(001)", "contact": "TaS2"}, "name": "TaS₂ on Si(001)", "semiconductor": "Si", "semiconductor_face": "(001)", "contact": "TaS2", "contact_structure": "relaxed from COD 9007815", "contact_space_group": "P6_3/mmc", "spin": "none, so any magnetic order is left out", "terminating_element": null, "segregated_element": null, "method": "Periodic cells of alternating semiconductor and contact, each with two interfaces and its own orientation of the contact, which takes the strain. The learned potential PET-MAD chose each cell's endings and arrangement. Our DFT code then relaxed all but the semiconductor's middle in r²SCAN (PAW, 480 eV). A barrier joins r²SCAN's Fermi level to the bulk's HSE06 band edges through the electrostatic potential in that middle, with spin–orbit coupling in the valence edge. It and the interface energy are means of the cell's two interfaces. The interface energy is against the bulk semiconductor and the strained contact, whose strain energy is the learned potential's, at the chemical potentials given, which are in the middle of any range that is left free, and against the pure element for any added atoms. That with no reservoir has each cell at the potentials that favour it least, of those that the two crystals allow. A relaxation has settled once its forces are under 0.12 eV/Å and the next step promises under 0.03 eV, or once they are under 0.35 eV/Å and two steps have gained under 0.03 eV.", "check_against_measurements": {"summary": "This method failed its comparison with measurements on such contacts. Against published barriers of 12 compound contacts on Si and Ge, half of them sputtered nitrides and most with one reading, it was 0.30 eV off (root mean square). The difference between two contacts was 0.36 eV off, which is worse than the 0.26 eV of predicting none, and had the right sign in only 7 of 18 pairs that differ by 0.2 eV or more. Three of the nitrides, including the worst miss, had an amorphous layer at the interface, which the calculation lacks, but it fails without them too. SiGe and interface energies are unchecked. So these values are this method's, and aren't known to be a real contact's.", "properties": {}}, "notes": ["with one cell, the barrier is that of the arrangement found, and another search could give a different one", "every interface is clean and at 0 K; the search lets the outer 3 to 4 Å of each crystal mix, which for a reactive metal can take up most or all of the contact, as that may be only 11 Å thick", "the search is short and can miss the lowest arrangement, and the barriers have no image lowering or band bending", "the k-mesh is shifted to leave out the zone's centre, so states at a band's very edge aren't sampled; a negative barrier means that the Fermi level lies in the band, and its size is rough", "VASP supplied the band edges' small steps from the k-mesh to the true extrema, and the spin–orbit shift"], "electron_barrier_eV": 0.55, "hole_barrier_eV": 0.57, "hse06_band_gap_eV": 1.12, "interface_energy_J_per_m2": 0.49, "interface_energy_with_no_reservoir_J_per_m2": 1.46, "values_are": "means over the cells", "cells_without_a_result": 0, "barrier_standard_error_eV": 0.14, "barrier_standard_error_is": "from the 0.14 eV by which such a contact's cells usually scatter", "chemical_potentials_against_the_elements_eV": {"Si": 0.0, "Ta": -1.79, "S": -0.89}, "cells": [{"contact_face": "(0001)", "contact_strains_percent": [-2.2, -5.9], "area_angstrom2": 44.4, "formula": "S36Si57Ta15", "electron_barrier_eV": 0.55, "hole_barrier_eV": 0.57, "interface_energy_J_per_m2": 0.49, "k_mesh": [6, 4, 1], "largest_force_eV_per_angstrom": 0.018, "relaxation_settled": true, "thickest_mixed_layer_angstrom": 0.0, "contact_atoms": 51, "contact_atoms_over_3.6_angstrom_from_the_semiconductors": 45, "structure_from_the_learned_potential": {"lattice_angstrom": [[3.846, 3.846, 0.0], [-7.693, 3.846, 0.0], [4.37, -0.531, 49.783]], "species": ["S", "S", "S", "Si", "Si", "Si", "Si", "Si", "Si", "Si", "Si", "Si", "Si", "Si", "Si", "Si", "Si", "Si", "Si", "Si", "Si", "Si", "Si", "Si", "Si", "Si", "Si", "Si", "Si", "Si", "Si", "Si", "Si", "Si", "Si", "Si", "Si", "Si", "Si", "Si", "Si", "Si", "Si", "Si", "Si", "Si", "Si", "Si", "Si", "Si", "Si", "Si", "Si", "Si", "Si", "Si", "Si", "Si", "Si", "Si", "S", "S", "S", "S", "S", "S", "S", "S", "Ta", "Ta", "Ta", "Ta", "Ta", "S", "S", "S", "S", "S", "S", "S", "S", "S", "S", "Ta", "Ta", "Ta", "Ta", "Ta", "S", "S", "S", "S", "S", "S", "S", "S", "S", "S", "Ta", "Ta", "Ta", "Ta", "Ta", "S", "S", "S", "S", "S"], "cartesian_positions_angstrom": [[1.924, 3.856, -12.734], [-1.917, 3.861, -12.73], [-5.771, 3.851, -12.728], [0.004, 3.859, -11.556], [-3.843, 3.858, -11.56], [3.847, 3.857, -11.556], [0.005, 5.782, -10.21], [-3.844, 5.779, -10.211], [0.004, 1.934, -10.21], [-1.92, 5.774, -8.853], [-1.919, 1.929, -8.852], [-5.766, 5.774, -8.851], [-1.92, 3.851, -7.486], [-5.768, 3.85, -7.486], [1.926, 3.851, -7.486], [-3.844, 3.847, -6.123], [3.848, 3.847, -6.122], [0.003, 3.847, -6.122], [-3.846, 5.77, -4.76], [0.0, 1.923, -4.76], [0.0, 5.77, -4.76], [-1.923, 1.923, -3.4], [-1.923, 5.77, -3.4], [1.923, 1.923, -3.4], [-1.923, 3.846, -2.04], [-5.77, 3.846, -2.04], [1.923, 3.846, -2.04], [3.846, 3.846, -0.68], [0.0, 3.846, -0.68], [-3.846, 3.846, -0.68], [0.0, 1.923, 0.68], [0.0, 5.77, 0.68], [-3.846, 5.77, 0.68], [-1.923, 5.77, 2.04], [1.923, 1.923, 2.04], [-1.923, 1.923, 2.04], [-5.77, 3.846, 3.4], [1.923, 3.846, 3.4], [-1.923, 3.846, 3.4], [0.0, 3.846, 4.76], [-3.846, 3.846, 4.76], [0.0, 0.0, 4.76], [-0.001, 5.769, 6.123], [-3.848, 5.769, 6.123], [-0.002, 1.922, 6.123], [-1.925, 1.917, 7.486], [-5.772, 5.764, 7.485], [-1.924, 5.764, 7.485], [-1.926, 3.84, 8.848], [1.921, 3.839, 8.849], [-5.772, 3.84, 8.849], [-3.849, 7.684, 10.215], [-0.004, 3.836, 10.215], [-3.849, 3.836, 10.216], [-0.006, 1.913, 11.574], [-0.006, 5.758, 11.574], [-3.852, 5.76, 11.573], [-5.775, 5.757, 12.917], [-1.93, 1.908, 12.917], [-1.929, 5.757, 12.919], [-1.924, 3.832, 14.094], [1.926, 3.832, 14.096], [-5.762, 3.837, 14.095], [-3.75, 3.708, 17.494], [-0.67, 4.485, 17.489], [1.636, 2.169, 17.485], [-2.983, 6.781, 17.492], [-1.44, 1.408, 17.486], [-4.276, 5.489, 19.09], [-1.197, 6.261, 19.089], [1.113, 3.953, 19.081], [0.342, 0.874, 19.083], [-1.964, 3.186, 19.086], [-3.746, 3.706, 20.684], [-0.668, 4.476, 20.68], [1.634, 2.169, 20.678], [-2.98, 6.785, 20.682], [-1.44, 1.399, 20.677], [-2.378, 5.06, 23.971], [-3.148, 1.982, 23.971], [3.006, 3.521, 23.971], [-5.456, 4.29, 23.971], [-0.071, 2.752, 23.971], [-4.163, 5.583, 25.567], [-4.932, 2.506, 25.567], [1.222, 4.044, 25.567], [0.453, 0.967, 25.567], [-1.855, 3.275, 25.567], [-2.376, 5.06, 27.163], [-3.146, 1.983, 27.163], [3.009, 3.522, 27.163], [-5.454, 4.291, 27.163], [-0.069, 2.752, 27.163], [-3.735, 3.692, 30.451], [-0.658, 4.465, 30.448], [1.652, 2.152, 30.448], [-2.965, 6.766, 30.45], [-1.427, 1.386, 30.445], [-4.261, 5.473, 32.047], [-1.182, 6.245, 32.048], [1.127, 3.934, 32.04], [0.355, 0.856, 32.041], [-1.949, 3.167, 32.043], [-3.729, 3.689, 33.644], [-0.651, 4.46, 33.639], [1.645, 2.149, 33.639], [-2.968, 6.766, 33.643], [-1.427, 1.382, 33.635]]}, "structure_relaxed_in_r2scan": {"lattice_angstrom": [[3.846, 3.846, 0.0], [-7.693, 3.846, 0.0], [4.366, -0.531, 49.778]], "species": ["S", "S", "S", "Si", "Si", "Si", "Si", "Si", "Si", "Si", "Si", "Si", "Si", "Si", "Si", "Si", "Si", "Si", "Si", "Si", "Si", "Si", "Si", "Si", "Si", "Si", "Si", "Si", "Si", "Si", "Si", "Si", "Si", "Si", "Si", "Si", "Si", "Si", "Si", "Si", "Si", "Si", "Si", "Si", "Si", "Si", "Si", "Si", "Si", "Si", "Si", "Si", "Si", "Si", "Si", "Si", "Si", "Si", "Si", "Si", "S", "S", "S", "S", "S", "S", "S", "S", "Ta", "Ta", "Ta", "Ta", "Ta", "S", "S", "S", "S", "S", "S", "S", "S", "S", "S", "Ta", "Ta", "Ta", "Ta", "Ta", "S", "S", "S", "S", "S", "S", "S", "S", "S", "S", "Ta", "Ta", "Ta", "Ta", "Ta", "S", "S", "S", "S", "S"], "cartesian_positions_angstrom": [[1.923, 3.848, -12.74], [-1.92, 3.853, -12.733], [-5.772, 3.846, -12.73], [0.003, 3.85, -11.529], [-3.845, 3.85, -11.527], [3.844, 3.85, -11.529], [0.002, 5.772, -10.2], [-3.847, 5.774, -10.2], [0.001, 1.927, -10.2], [-1.922, 5.771, -8.846], [-1.922, 1.926, -8.845], [-5.77, 5.771, -8.845], [-1.922, 3.848, -7.482], [-5.769, 3.847, -7.483], [1.924, 3.848, -7.482], [-3.846, 3.847, -6.122], [3.847, 3.846, -6.122], [0.001, 3.847, -6.122], [-3.846, 5.77, -4.76], [0.0, 1.923, -4.76], [0.0, 5.77, -4.76], [-1.923, 1.923, -3.4], [-1.923, 5.77, -3.4], [1.923, 1.923, -3.4], [-1.923, 3.846, -2.04], [-5.77, 3.846, -2.04], [1.923, 3.846, -2.04], [3.846, 3.846, -0.68], [0.0, 3.846, -0.68], [-3.846, 3.846, -0.68], [0.0, 1.923, 0.68], [0.0, 5.77, 0.68], [-3.846, 5.77, 0.68], [-1.923, 5.77, 2.04], [1.923, 1.923, 2.04], [-1.923, 1.923, 2.04], [-5.77, 3.846, 3.4], [1.923, 3.846, 3.4], [-1.923, 3.846, 3.4], [0.0, 3.846, 4.76], [-3.846, 3.846, 4.76], [0.0, 0.0, 4.76], [-0.001, 5.769, 6.123], [-3.847, 5.769, 6.123], [-0.0, 1.923, 6.123], [-1.924, 1.919, 7.485], [-5.77, 5.766, 7.486], [-1.924, 5.766, 7.486], [-1.925, 3.842, 8.846], [1.922, 3.842, 8.846], [-5.77, 3.842, 8.846], [-3.847, 7.687, 10.208], [-0.002, 3.839, 10.208], [-3.848, 3.84, 10.21], [-0.002, 1.916, 11.563], [-0.002, 5.762, 11.564], [-3.85, 5.764, 11.563], [-5.772, 5.763, 12.891], [-1.925, 1.913, 12.891], [-1.926, 5.761, 12.889], [-1.924, 3.836, 14.093], [1.923, 3.838, 14.1], [-5.766, 3.841, 14.096], [-3.746, 3.708, 17.515], [-0.666, 4.482, 17.514], [1.639, 2.17, 17.507], [-2.978, 6.782, 17.514], [-1.438, 1.407, 17.508], [-4.275, 5.494, 19.109], [-1.198, 6.269, 19.111], [1.118, 3.959, 19.103], [0.345, 0.879, 19.103], [-1.961, 3.194, 19.108], [-3.744, 3.71, 20.702], [-0.664, 4.479, 20.699], [1.637, 2.171, 20.697], [-2.979, 6.787, 20.7], [-1.436, 1.402, 20.695], [-2.381, 5.056, 23.973], [-3.15, 1.979, 23.973], [3.004, 3.518, 23.973], [-5.458, 4.287, 23.973], [-0.073, 2.748, 23.973], [-4.163, 5.576, 25.567], [-4.932, 2.499, 25.567], [1.223, 4.038, 25.567], [0.453, 0.961, 25.567], [-1.854, 3.268, 25.567], [-2.381, 5.056, 27.161], [-3.15, 1.979, 27.161], [3.004, 3.517, 27.161], [-5.458, 4.286, 27.161], [-0.073, 2.748, 27.161], [-3.733, 3.692, 30.436], [-0.656, 4.465, 30.432], [1.652, 2.151, 30.43], [-2.964, 6.766, 30.434], [-1.426, 1.386, 30.429], [-4.263, 5.48, 32.026], [-1.184, 6.253, 32.028], [1.127, 3.939, 32.02], [0.354, 0.862, 32.02], [-1.948, 3.174, 32.024], [-3.729, 3.692, 33.623], [-0.652, 4.463, 33.617], [1.647, 2.151, 33.616], [-2.967, 6.769, 33.622], [-1.426, 1.384, 33.616]]}}], "notes_on_the_results": {"notes": ["the search could add or remove atoms at the chemical potentials given, as if from a reservoir, and the interface energy includes what that gained; had the two crystals been their only source, with pure elements left over, the same cells would give 1.46 J/m², or less if those elements reacted in turn"]}, "run_times": ["structure search with the learned potential PET-MAD (108 atoms): 569 s on 16 vCPUs (AMD EPYC).", "r²SCAN relaxation in our DFT code (108 atoms): 77 s on 16 vCPUs (AMD EPYC).", "r²SCAN single point in our DFT code (108 atoms): 227 s on 16 vCPUs (AMD EPYC)."]}